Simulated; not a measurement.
{"formula": "NiRuRh", "space_group": "Imm2", "property": "electric field gradients and quadrupole couplings", "method": {"name": "r²SCAN", "program": "our DFT code", "known_error": "In our tests on 74 crystals, 83 quadrupole couplings of various elements lay typically 10% from the measured ones, and within 25% four times in five, though small ones can be far off."}, "notes": ["The gradients are for atoms at rest. Vzz is the tensor's principal value of largest size. A coupling is the size of eQVzz/h, for the isotope's tabulated quadrupole moment Q (Stone, IAEA, INDC(NDS)-0833, 2021).", "The gradient at Ni is less sure than the known error says. In our repeats of gradients over 0.3 × 10²¹ V/m² that passed our other checks, our DFT code's and VASP's sizes differed by over a quarter at 17 of 48 sites of Ni and 12 of 44 of Ir, against 4% of all others."], "caution": "Some of these results are doubtful; see the notes after them.", "structure": {"cell": {"a": 2.662, "b": 3.648, "c": 7.789}, "sites": [["Ni", "2a", 0, 0, 0], ["Ru", "2a", 0, 0, 0.3393], ["Rh", "2a", 0, 0, 0.6689]], "relaxed_in": "r²SCAN", "starting_structure": "a calculated one from the Alexandria database"}, "values": {"sites": {"Ni": {"Vzz_1e21_V_per_m2": -1.9, "asymmetry": 0.73, "Vzz_axis": "along a (towards a neighbouring Ni)", "isotope": "61Ni", "quadrupole_coupling_size_MHz": 7.46, "highest_NQR_line_MHz": 4.05}, "Ru": {"Vzz_1e21_V_per_m2": -1.84, "asymmetry": 0.98, "isotope": "101Ru", "quadrupole_coupling_size_MHz": 20.4, "highest_NQR_line_MHz": 5.43}, "Rh": {"Vzz_1e21_V_per_m2": -2.6, "asymmetry": 0.94}}}, "ground_state": {"method": "r²SCAN", "program": "our DFT code", "energy_above_hull_meV_per_atom": 64, "magnetic_order": "none"}, "notes_on_the_results": {"notes": ["By Löwdin's projections, Ni's d orbitals hold 8.77 electrons, and dxy + dx²−y² − (dxz + dyz)/2 − dz² is −0.08, with z along the axis of Vzz. These counts move charge from anions to cations, so they compare only between sites with like neighbours, and to about 0.03 electron. A positive imbalance makes Vzz more positive, but uneven p orbitals, which aren't counted, often outweigh it.", "At Ru and Rh, a coarser mesh of k-points may change the gradient by up to a quarter, or by 0.04 × 10²¹ V/m² where it is small.", "Where the asymmetry is near 1, Vzz's sign and axis say little."]}, "run_times": {"this_property": ["Our DFT code, r²SCAN single point with electric field gradients, 2 runs (3 atoms): 20 s (11,664 k-points) and 49 s (30,375 k-points) on 16 vCPUs (AMD EPYC).", "Our DFT code, r²SCAN single point (3 atoms, 6,000 k-points): 69 s on 4 vCPUs (Intel Xeon).", "Together these used 23 vCPU-minutes."]}}